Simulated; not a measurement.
{"formula": "TeSe5", "space_group": "C2", "property": "piezoelectric response", "method": {"name": "r²SCAN+rVV10, from the Berry phases and stresses of strained cells, the Born charges and the vibrations at Γ, at 0 K, with the response to a field in r²SCAN", "program": "dft", "known_error": "In our tests of r²SCAN on three crystals like wurtzite, d₃₃ was 2 to 20% from the measured one, and a soft crystal's coefficients, or those whose electrons' and atoms' parts largely cancel, can be much further off."}, "notes": ["The coefficients are the independent ones of one domain, in Voigt's notation, with x along a and y in the plane of a and b. e is for a held strain, and d for a free crystal.", "The values leave out spin–orbit coupling.", "The remaining notes are on the crystal's structure and ground state.", "Without spin–orbit coupling, a narrow gap in r²SCAN+rVV10 of a compound of Sb, Te, Hg or Tl can be too wide as well as too narrow."], "values": {"largest_longitudinal_e_C_per_m2": 0.99, "largest_longitudinal_d_pC_per_N": 80.1, "largest_shear_d_pC_per_N": 140, "size_of_hydrostatic_d_pC_per_N": 12.0, "largest_longitudinal_g_mV_m_per_N": 347, "largest_thickness_coupling_k2_percent": 23.6, "largest_shear_thickness_coupling_k2_percent": 38.2, "largest_clamped_film_e31f_C_per_m2": 0.97, "largest_harvesting_figure_GPa": 6.2, "e_C_per_m2": {"e14": -0.01, "e16": 0.5, "e21": 0.48, "e22": -0.99, "e23": -0.17, "e25": 0.17, "e34": -0.09, "e36": 0.07}, "d_pC_per_N": {"d14": 41.7, "d16": 105, "d21": 67.3, "d22": -80.1, "d23": 0.7, "d25": -43.5, "d34": -0.7, "d36": 7.0}, "elastic_constants_GPa": {"C11": 22.9, "C12": 9.4, "C13": 22.8, "C22": 25.2, "C23": 21.5, "C33": 84.4, "C44": 25.0, "C55": 23.7, "C66": 8.8, "C15": 7.5, "C25": -8.6, "C35": 0.9, "C46": -10.1}}, "structure": {"cell": {"a": 7.541, "b": 4.278, "c": 10.382, "beta": 90.66}, "sites": [["Te", "2a", 0, 0, 0], ["Se", "2b", 0, 0.9516, 0.5], ["Se", "4c", 0.1146, 0.6126, 0.3391], ["Se", "4c", 0.1149, 0.6164, 0.824]], "relaxed_in": "r²SCAN+rVV10", "starting_structure": "a calculated one, made by putting other elements into a structure from the Materials Project or the Crystallography Open Database and relaxing it with the learned potential PET-OMat"}, "ground_state": {"method": "r²SCAN+rVV10", "program": "dft", "energy_above_hull_meV_per_atom": 1, "magnetic_order": "none"}, "notes_on_the_results": {"notes": ["The longitudinal e is largest in size along b, at −0.99 C/m². Of that, −0.43 comes from the electrons with the atoms held, and −0.56 from the atoms' shifts, to which the vibration at 131 cm⁻¹ (88% Se and 12% Te, by kinetic energy) gives −0.35.", "A plate's most nearly longitudinal thickness vibration has a coupling k² of up to 23.6%, with the plate's normal along b. Along it, the static permittivity with the cell held is 14.3, and the stiffness against stretching is 25 GPa. A shear thickness vibration's k² is up to 38.2%, with the normal along (x, y, z) = (−0.55, 0.80, 0.23).", "In a film that its substrate holds in the plane, the transverse coefficient e₃₁,f, which is the charge on its faces for a stretch in the plane, is up to 0.97 C/m² in size, with the film's normal along (x, y, z) = (−0.63, −0.63, 0.45). The harvesting figure e₃₁,f²/ε is up to 6.2 GPa, with the normal along (x, y, z) = (0.88, 0.48, 0.00), where the film's relative permittivity is 13.7.", "In size, the largest longitudinal d is 80.1 pC/N, along b. The largest voltage coefficient g of a plate with electrodes on its faces, which is d over the free crystal's permittivity, both along its normal, is 347 mV m/N, along b. The largest shear coefficient of any cut is 140 pC/N in size, with the field along (x, y, z) = (−0.51, 0.85, 0.14), and the shear in a plane that contains the field. The hydrostatic coefficient, which is the polarisation that an equal pressure on all sides gives, is 12.0 pC/N in size. For a field along the polar axis, in whichever sense gives the larger result, the least of the three principal strain coefficients is −73.8 pC/N.", "The remaining notes are on the crystal's structure and ground state.", "The crystal's relaxation began in space group P1 with 6 atoms in the primitive cell, and ended within 0.03 Å of the higher symmetry of space group C2."]}, "run_times": {"this_property": ["r²SCAN+rVV10 finite-difference Γ-point phonons with their ground state (6 atoms, 168 k-points): 11 min on 16 vCPUs (Intel Xeon).", "r²SCAN DFPT permittivity and Born charges with their ground state (6 atoms, 168 k-points, 256-point k-mesh for the field's response in a reduced basis): 1.9 min on 16 vCPUs (AMD EPYC).", "r²SCAN+rVV10 single point with Berry-phase polarisation, 13 runs (6 atoms, 256 k-points): 18 to 73 s each on 16 vCPUs, summing to 8.7 min.", "Together these used 5.7 vCPU-hours."]}}